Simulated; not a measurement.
{"material": "amorphous Mo₅₂Zr₄₈", "family": "amorphous metals", "design": {"base": "Mo", "second": "Zr", "second_percent": 48, "third": null, "third_percent": 0, "fourth": null, "fourth_percent": 0}, "nominal_atomic_percent": {"Mo": 52.0, "Zr": 48.0}, "method": "One cell of this glass, which learned potentials quenched from the melt and DFT then relaxed. One cell's values scatter about the glass's. So fast a quench leaves more disorder than a real glass has, and the composition may really crystallise or unmix. VASP then calculated the cells in r²SCAN at one k-point, without spin. A cell counts as relaxed if no force is over 0.15 eV/Å. For the moduli, our DFT code relaxed the atoms of this cell further, to a tolerance of 0.01 eV/Å, in r²SCAN at one k-point, at VASP's volume and with spin treated as in VASP. Atoms moved by up to 0.34 Å, so the moduli are of a slightly different structure from the other values'. Our DFT code then relaxed the atoms again under each of six strains, at ±1%. A cell gives no moduli if an atom then moves by over 0.15 Å. One k-point is coarse for a metal, so a finer mesh could move the moduli either way. The moduli are Voigt's averages, an upper bound. Neighbours are counted within the mean of their solid-angle shells, and their means are over the atoms. The mean bond length averages each kind of bond's median. The formation energy is from the elements' crystals and molecules, whose runs had their own cutoff and k-meshes, with no correction.", "check_against_measurements": {"summary": "Against measurements on amorphous metals, this method's mean error, and its root-mean-square error in a change, were: density 3% high and 9% (31 cases); Young's modulus 9% low and 17% (58 cases, and 2 with no value). Over amorphous materials of all sorts, they were 1% high and 2% for 50 bond lengths, and 1% high and 13% for 53 coordination numbers. No formation energy or thermal conductivity was compared. Magnetisations were compared almost only for alloys rich in Fe, Co and Ni. The spins start parallel, so a dilute alloy can keep a moment here and really be no ferromagnet, as Co₄₅Y₅₅ did, with 0.12 T. Moduli for which DFT relaxed the atoms under strain, as here, weren't compared with measurements. In those that were, a learned potential proposed how the atoms shift, which relaxes them less fully, and so gives stiffer values. So this record's method is probably further below measured moduli, on average, than that comparison shows.", "properties": {"density": {"bar": "missed, with an error in a change of 9%, against a bar of 5.5% and 80% for predicting no change", "least_change_taken_as_resolved": "10%"}, "Young's modulus": {"bar": "unchecked", "least_change_taken_as_resolved": "22%"}}}, "atoms_in_the_cell": {"Mo": 52, "Zr": 48}, "density_g_per_cm3": 8.058, "youngs_modulus_gpa": 76.297, "mean_coordination": 12.84, "mean_bond_length_angstrom": 3.056, "formation_energy_ev_per_atom": 0.154, "bulk_modulus_gpa": 139.57, "shear_modulus_gpa": 27.077, "failures": [], "structure_from_the_learned_potential": {"cubic_cell_side_angstrom": 12.454, "positions_angstrom": {"Mo": [[5.906, 2.42, 5.598], [5.634, 11.856, 11.753], [3.678, 6.116, 11.525], [1.277, 8.076, 7.975], [7.186, 5.128, 3.424], [5.725, 9.531, 2.697], [5.935, 5.763, 5.727], [5.131, 1.946, 10.848], [2.52, 1.482, 2.102], [4.678, 7.71, 0.937], [7.08, 7.124, 1.599], [11.684, 9.07, 9.939], [11.85, 7.479, 11.968], [1.832, 7.769, 10.426], [11.396, 6.145, 4.564], [10.317, 12.095, 5.561], [7.216, 7.914, 4.035], [8.056, 3.629, 5.331], [8.676, 11.079, 7.33], [4.711, 1.609, 1.001], [4.959, 4.47, 9.808], [0.522, 11.547, 1.556], [9.814, 1.82, 10.701], [12.41, 10.757, 4.474], [7.258, 1.717, 12.334], [1.257, 0.171, 8.523], [6.591, 9.6, 0.149], [9.835, 6.677, 10.125], [6.664, 4.327, 7.631], [1.621, 10.418, 9.515], [9.522, 6.672, 3.026], [0.4, 8.371, 5.553], [9.551, 7.303, 0.589], [8.595, 11.453, 12.158], [8.705, 9.396, 2.042], [12.215, 6.092, 9.577], [2.144, 12.171, 3.844], [0.88, 2.672, 7.204], [1.057, 5.187, 11.757], [4.026, 9.435, 8.127], [4.551, 10.144, 4.832], [10.836, 10.178, 0.217], [10.137, 11.23, 2.7], [7.041, 12.024, 1.656], [9.698, 11.076, 9.821], [5.558, 2.091, 8.183], [2.894, 3.321, 11.679], [9.26, 8.816, 8.146], [0.454, 0.545, 5.997], [9.049, 8.907, 11.18], [11.057, 7.318, 7.479], [1.081, 9.994, 12.224]], "Zr": [[2.326, 10.657, 6.477], [10.747, 4.426, 11.597], [5.899, 11.847, 6.783], [11.996, 5.533, 1.695], [8.474, 4.551, 0.817], [2.454, 0.299, 11.614], [2.629, 4.529, 1.59], [4.405, 3.495, 3.674], [10.851, 0.903, 8.292], [3.688, 4.36, 6.59], [8.688, 1.046, 4.173], [0.329, 2.405, 0.647], [4.179, 11.916, 9.157], [4.667, 7.018, 8.72], [4.601, 6.726, 3.399], [10.117, 3.728, 3.193], [6.598, 8.681, 6.55], [7.426, 0.375, 9.753], [6.734, 9.767, 9.527], [4.016, 9.347, 11.166], [3.344, 1.223, 6.073], [7.593, 10.833, 4.44], [5.545, 4.462, 0.568], [11.818, 8.62, 2.497], [0.422, 5.421, 6.706], [2.991, 2.307, 9.023], [1.966, 7.567, 0.91], [1.207, 3.16, 4.26], [11.856, 0.946, 3.32], [7.648, 3.671, 10.255], [3.82, 11.08, 1.35], [1.555, 6.316, 3.925], [0.188, 2.787, 10.003], [8.243, 1.635, 7.241], [8.964, 6.126, 5.853], [10.901, 2.846, 5.815], [7.059, 2.487, 2.534], [9.929, 9.03, 5.074], [2.398, 9.312, 3.418], [5.072, 0.264, 3.633], [10.118, 4.247, 8.376], [3.406, 7.622, 6.037], [9.842, 1.255, 0.969], [11.739, 10.448, 7.508], [7.714, 6.577, 8.535], [2.234, 5.186, 9.144], [6.702, 6.82, 11.313], [11.932, 12.188, 10.99]]}}, "structure_relaxed_by_dft": {"cubic_cell_side_angstrom": 12.451, "positions_angstrom": {"Mo": [[5.934, 2.218, 5.542], [5.679, 11.914, 11.764], [3.726, 6.09, 11.527], [1.261, 8.113, 7.995], [7.179, 5.194, 3.467], [5.695, 9.518, 2.716], [5.922, 5.764, 5.781], [5.135, 1.958, 10.946], [2.409, 1.298, 2.121], [4.711, 7.802, 0.928], [7.064, 7.144, 1.637], [11.655, 9.069, 10.015], [11.873, 7.462, 11.936], [1.828, 7.745, 10.446], [11.444, 6.256, 4.526], [10.352, 12.101, 5.56], [7.223, 7.933, 4.066], [7.938, 3.602, 5.302], [8.652, 11.068, 7.326], [4.658, 1.636, 1.069], [4.942, 4.503, 9.798], [0.492, 11.641, 1.5], [9.811, 1.798, 10.73], [12.433, 10.75, 4.41], [7.342, 1.77, 12.327], [1.235, 0.163, 8.539], [6.567, 9.601, 0.119], [9.762, 6.62, 9.99], [6.652, 4.264, 7.627], [1.609, 10.398, 9.559], [9.522, 6.737, 2.979], [0.387, 8.409, 5.47], [9.577, 7.338, 0.527], [8.6, 11.427, 12.1], [8.642, 9.403, 2.037], [12.189, 6.09, 9.546], [2.196, 12.134, 4.025], [0.842, 2.783, 7.212], [1.056, 5.121, 11.728], [4.065, 9.467, 8.125], [4.55, 10.068, 4.877], [10.816, 10.21, 0.244], [10.159, 11.203, 2.679], [7.026, 12.03, 1.633], [9.682, 11.106, 9.783], [5.536, 2.08, 8.228], [2.911, 3.343, 11.675], [9.289, 8.824, 8.106], [0.447, 0.558, 6.055], [9.051, 8.866, 11.106], [11.124, 7.329, 7.43], [1.121, 9.98, 12.27]], "Zr": [[2.279, 10.624, 6.47], [10.669, 4.438, 11.55], [5.828, 11.794, 6.783], [11.995, 5.518, 1.612], [8.491, 4.561, 0.893], [2.427, 0.289, 11.59], [2.667, 4.468, 1.606], [4.395, 3.448, 3.728], [10.817, 0.917, 8.272], [3.69, 4.332, 6.584], [8.768, 1.038, 4.027], [0.337, 2.388, 0.598], [4.176, 11.943, 9.211], [4.672, 7.046, 8.719], [4.602, 6.673, 3.431], [10.166, 3.801, 3.275], [6.618, 8.712, 6.554], [7.448, 0.429, 9.725], [6.731, 9.797, 9.53], [3.99, 9.397, 11.147], [3.353, 1.205, 6.2], [7.536, 10.878, 4.437], [5.564, 4.499, 0.596], [11.829, 8.613, 2.419], [0.421, 5.451, 6.666], [2.975, 2.319, 9.052], [1.986, 7.484, 0.905], [1.265, 3.109, 4.331], [11.888, 0.976, 3.352], [7.637, 3.678, 10.294], [3.835, 11.078, 1.321], [1.61, 6.247, 3.822], [0.198, 2.705, 10.014], [8.225, 1.551, 7.131], [9.043, 6.099, 5.845], [10.86, 2.872, 5.827], [6.997, 2.489, 2.546], [9.942, 9.05, 5.036], [2.408, 9.293, 3.347], [4.99, 0.223, 3.596], [10.101, 4.194, 8.378], [3.274, 7.565, 6.054], [9.899, 1.198, 1.007], [11.734, 10.457, 7.479], [7.646, 6.596, 8.477], [2.245, 5.199, 9.101], [6.75, 6.813, 11.323], [11.897, 12.209, 11.036]]}}, "run_times": ["tight r²SCAN relaxation in our DFT code, 6 runs (100 atoms): 39 to 112 s each on 16 vCPUs (AMD EPYC, Intel Xeon).", "r²SCAN relaxations in our DFT code at a strain of each sign, 31 runs (100 atoms): 70 to 248 s each on 16 vCPUs (AMD EPYC, Intel Xeon)."]}